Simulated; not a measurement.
{"formula": "Ti5Ga2Sb2", "space_group": "Cmce", "property": "electric field gradients and quadrupole couplings", "method": {"name": "r²SCAN", "program": "dft", "known_error": "In our tests on 74 crystals, none a known magnet or with a U, 83 quadrupole couplings lay typically 10% from the measured ones, but small ones can be far off, and in four salts with nearly degenerate d orbitals Fe's Mössbauer splittings were mostly 1.6 to 3 times too large."}, "notes": ["The gradients are for atoms at rest. Vzz is the tensor's principal value of largest size. A coupling is the size of eQVzz/h, for the isotope's tabulated quadrupole moment Q (Stone, IAEA, INDC(NDS)-0833, 2021). A site's number counts its element's sites in the structure's order.", "Spin–orbit coupling is left out, which can move the gradients at and beside Sb. In our tests it moved some heavy elements' by next to nothing, and Bi's in Bi₂Se₃ by over half.", "The gradients are those of the magnetic state, whose order, uneven filling of the orbitals or slight distortion can give a site a gradient or an asymmetry that the structure's symmetry forbids. Where it makes a site's atoms differ, the largest is given. An NQR line leaves out the hyperfine field of that order, which would split it."], "caution": "Some of these results are doubtful; see the notes after them.", "structure": {"cell": {"a": 13.484, "b": 7.003, "c": 6.934}, "sites": [["Ti", "4a", 0, 0, 0], ["Ti", "16g", 0.1252, 0.1646, 0.3314], ["Ga", "8f", 0, 0.1324, 0.6302], ["Sb", "8d", 0.2071, 0, 0]], "relaxed_in": "r²SCAN", "starting_structure": "a calculated one from the Alexandria database"}, "values": {"sites": {"Ti1": {"Vzz_1e21_V_per_m2": 3.53, "asymmetry": 0.49, "isotope": "49Ti", "quadrupole_coupling_size_MHz": 21.1, "highest_NQR_line_MHz": 4.4}, "Ti2": {"Vzz_1e21_V_per_m2": -1.23, "asymmetry": 0.7, "isotope": "49Ti", "quadrupole_coupling_size_MHz": 7.32, "highest_NQR_line_MHz": 1.49}, "Ga": {"Vzz_1e21_V_per_m2": 2.68, "asymmetry": 0.01, "isotope": "69Ga", "quadrupole_coupling_size_MHz": 11.1, "highest_NQR_line_MHz": 5.54}, "Sb": {"Vzz_1e21_V_per_m2": 8.03, "asymmetry": 0.65, "Vzz_axis": "at 75° to its shortest bond (to Ti)", "isotope": "121Sb", "quadrupole_coupling_size_MHz": 105, "highest_NQR_line_MHz": 29.6}}}, "ground_state": {"method": "r²SCAN", "program": "dft", "energy_above_hull_meV_per_atom": 31, "magnetic_order": "antiferromagnetic", "kind_of_order_is_decided_in_this_method": false}, "notes_on_the_results": {"notes": ["By Löwdin's projections, Sb's p orbital along the axis of Vzz holds 1.24 electrons, and the two across it 1.29 each on average. These counts move charge from anions to cations, so they compare only between sites with like neighbours, and to about 0.03 electron. In our tests an imbalance of under 0.2 electron followed the gradient poorly.", "At Ti1, Ti2 and Ga, a coarser mesh of k-points may change the gradient by up to a quarter, or by 0.04 × 10²¹ V/m² where it is small.", "The remaining notes are on the crystal's structure and ground state.", "The magnetic order is undecided, since the lowest states are too close to rank with confidence. DFT often gives a metal weak moments that the real one lacks, so this one's may not be real."]}, "run_times": {"this_property": ["r²SCAN single point with electric field gradients, 2 runs (18 atoms, spin-polarised): 2.4 min (300 k-points) and 5.6 min (640 k-points) on 16 vCPUs (Intel Xeon).", "r²SCAN single point (18 atoms, 300 k-points, spin-polarised): 3.2 min on 16 vCPUs (Intel Xeon).", "Together these used 3.0 vCPU-hours."]}}